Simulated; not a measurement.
{"formula": "Tl2Zr2S5", "space_group": "C2/c", "property": "Bader charges", "method": {"name": "r²SCAN+rVV10, with Bader's analysis of the density", "program": "our DFT code", "known_error": "In our tests on over 100 crystals, our DFT code's and VASP's mean charges of an element differed by 0.01 e in the median, and by about 0.3 e at most, in perchlorates, where our DFT code's match a calculation with all the electrons."}, "notes": ["Sites are numbered by element in the order of the structure's list, and are given only where an element's atoms differ by 0.05 e or more.", "A Bader charge is not an oxidation state: in a salt it's usually smaller, and in an alloy it also counts how the atoms share the space.", "Our own script averages the atoms' charges, and gives any maximum of the density on a bond between two like atoms of a non-metal or metalloid to those atoms.", "The values leave out spin–orbit coupling.", "The remaining notes are on the crystal's structure and ground state.", "The gap in r²SCAN+rVV10 is typically 20 to 30% too narrow, by our tests."], "values": {"mean_charges_e": {"Tl": 0.65, "Zr": 2.14, "S": -1.12}, "charges_of_unlike_sites_e": {"S1": -1.16, "S2": -1.11, "S3": -1.1}, "mean_basin_volumes_Å3": {"Tl": 29.2, "Zr": 13.8, "S": 29.6}}, "structure": {"cell": {"a": 11.042, "b": 7.351, "c": 12.13, "beta": 107.94}, "sites": [["Tl", "8f", 0.203, 0.1646, 0.3111], ["Zr", "8f", 0.0895, 0.3326, 0.9405], ["S", "4e", 0, 0.8279, 0.25], ["S", "8f", 0.0144, 0.3628, 0.1129], ["S", "8f", 0.2023, 0.0433, 0.0428]], "relaxed_in": "r²SCAN+rVV10", "starting_structure": "a calculated one from the Open Quantum Materials Database"}, "ground_state": {"method": "r²SCAN+rVV10", "program": "our DFT code", "energy_above_hull_meV_per_atom": 68, "magnetic_order": "none"}, "run_times": {"this_property": ["Our DFT code, r²SCAN+rVV10 single point with Bader charges (18 atoms, 96 k-points): 16 s on 16 vCPUs (Intel Xeon)."]}}